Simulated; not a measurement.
{"formula": "InGaTiF6", "space_group": "C2", "property": "band gap", "method": {"name": "HSE06, without phonons or spin–orbit coupling, but for the values that name the coupling", "program": "dft", "known_error": "We have no test on such crystals, and in our tests on other compounds of early transition metals HSE06 was usually wider than the measured gap, mostly an edge of absorption, by 0.4 to 1.0 eV."}, "notes": ["HSE06's band edges were sought on its k-mesh, at points where the ground state's bands lie at or near their edges, and where its own levels pointed to a narrower gap. So a place that symmetry doesn't fix is usually taken from those bands, and is only rough.", "Coordinates of k are in the reciprocal axes of the conventional cell."], "caution": "The crystal's structure or ground state is in some doubt; see the notes after the results.", "structure": {"cell": {"a": 4.931, "b": 14.258, "c": 4.927, "beta": 97.97}, "sites": [["In", "2a", 0, 0, 0], ["Ga", "2b", 0, 0.6685, 0.5], ["Ti", "2a", 0, 0.286, 0], ["F", "4c", 0.1837, 0.3815, 0.8355], ["F", "4c", 0.18, 0.1943, 0.8232], ["F", "4c", 0.2106, 0.782, 0.7038]], "relaxed_in": "r²SCAN+U (U = 1.4 eV on Ti)", "starting_structure": "a calculated one from the Alexandria database"}, "values": {"band_gap_eV": 2.85, "gap_type": "indirect", "valence_top_at": "Γ", "conduction_bottom_at": "near k = (0.45, 0, −0.53)", "least_direct_gap_eV": 2.99, "least_direct_gap_at": "Γ", "band_gap_with_spin_orbit_eV": 2.84}, "ground_state": {"method": "r²SCAN+U", "program": "dft", "energy_above_hull_meV_per_atom": 150, "band_gap_eV": 2.15, "magnetic_order": "none"}, "notes_on_the_results": {"notes": ["The gap with spin–orbit coupling is HSE06's, less the 0.01 eV that the coupling takes from the gap in r²SCAN on this structure.", "The remaining notes are on the crystal's structure and ground state.", "The crystal's relaxation moved far from the starting structure."]}, "run_times": {"this_property": ["HSE06 single point with band energies (9 atoms, 60 k-points, bands at 4 k-points): 17 s on 16 vCPUs (AMD EPYC).", "r²SCAN single point, 2 runs (9 atoms): 11 s (60 k-points) and 24 s (240 k-points) on 4 vCPUs (Intel Xeon).", "r²SCAN single point with band energies, 3 runs (9 atoms, 60 k-points): from 13 s (bands at 15 k-points) to 31 s (bands at 126 k-points) on 4 vCPUs (Intel Xeon), summing to 57 s.", "r²SCAN+SOC single point with band energies (9 atoms, 60 k-points, with a search for the band edges over many further k-points): 24 s on 16 vCPUs (AMD EPYC).", "Together these used 17 vCPU-minutes.", "Of these, the runs added for a hybrid functional (methods run: HSE06) used 4.5 vCPU-minutes.", "Of these, the runs added for a study of the band edges with spin–orbit coupling (methods run: r²SCAN, r²SCAN+SOC) used 13 vCPU-minutes.", "A calculation may also rest on runs that weren't added for it."]}}